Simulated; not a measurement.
{"formula": "ZrSe3", "space_group": "P2_1/m", "property": "the gap and the moments in HISS, a hybrid with two range separations", "method": {"name": "a middle-range hybrid, starting from the crystal as relaxed in r²SCAN+rVV10", "program": "dft", "run_in": "HISS", "in_general": "HISS has exact exchange only at middle range (Lucero et al., 2012). Spin–orbit coupling and zero-point motion are left out. Allowing for those, in our tests it usually beat HSE06 in main-group semiconductors above 1.5 eV (tetrahedral ones mostly within 0.3), copper and silver halides, and wide-gap ionic crystals, though there it stays too narrow. Narrower gaps were too wide, and transition-metal oxides' by up to 3 eV. The DFT code gives the levels and the moments, and our own scripts find the band edges among them.", "caveats": ["The authors of HISS fitted its three parameters partly to the band gaps of a small set of solids, and this crystal may have been among them."]}, "notes": ["The DFT code calculated the crystal as relaxed in r²SCAN+rVV10, with no atom moved, in HISS, which has exact exchange only at middle range, on PBE: at most 36%, where two electrons are 0.8 Å apart, and none where they meet or are far apart."], "structure": {"cell": {"a": 5.438, "b": 3.762, "c": 9.494, "beta": 97.56}, "sites": [["Zr", "2e", 0.2144, 0.25, 0.3435], ["Se", "2e", 0.0446, 0.25, 0.8267], ["Se", "2e", 0.6141, 0.25, 0.8326], ["Se", "2e", 0.737, 0.25, 0.4456]], "relaxed_in": "r²SCAN+rVV10", "starting_structure": "a measured one from the Crystallography Open Database"}, "values": {"band_gap_by_HISS_in_eV": 1.39, "excess_of_the_least_direct_gap_over_the_band_gap_by_HISS_in_eV": 0.34}, "notes_on_the_results": {"notes": ["Band gap (HISS): 1.39 eV, indirect, from a point near k = (0.1, 0, −0.01) to the zone-boundary point k = (0.5, 0, 0). The least direct gap is 1.72 eV, at the zone-boundary point k = (0.5, 0, 0). r²SCAN+rVV10's own gap is 0.61 eV, and its least direct gap is 0.90 eV. Here k is in the reciprocal axes of the conventional cell."]}, "run_times": {"this_calculation": ["HISS single point with band energies (8 atoms, 80 k-points, bands at 6 k-points): 2.7 min on 16 vCPUs (Intel Xeon)."]}}